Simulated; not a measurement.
{"formula": "Cs3CuSn4", "space_group": "Pmmn", "property": "relaxed structure and formation energy", "method": {"name": "r²SCAN", "program": "dft", "known_error": "On alloys and other crystals with few anions or none in our tests, it missed measured formation enthalpies by 0.05 eV per atom and volumes by 1.5% on average. Its competing phases and elements may have used any of our builds. Put on one zero, their energies agreed within 0.13 meV per atom in nine of ten, but about one magnetic run in fifty ended in another state."}, "notes": ["A learned potential took the relaxation's first steps, and DFT finished it. No distortion of lower symmetry was looked for, except any that an order of spins or orbitals brings, so the crystal may be unstable against one.", "The values with spin–orbit coupling rest on a further run, with no atom moved. All the others leave it out.", "The hull is built from a list of measured and predicted phases of these elements, in the same method. Most of those were relaxed by a learned potential and then loosely by DFT, which in a few left the potential's cell as it was.", "In our tests the cohesive energies of 22 transition metals missed by 0.4 eV per atom on average, and a compound carries its elements' errors in proportion.", "A label such as Cs1 counts that element's sites, in the structure's order.", "The formation energy is relative to bcc Cs, fcc Cu and grey Sn.", "Our list of phases has no other structure of this formula, so none was compared.", "In an intermetallic compound, boride, carbide or silicide of a transition metal, the gap in r²SCAN can be too wide as well as too narrow."], "structure": {"origin_choice": 2, "cell": {"a": 7.633, "b": 13.995, "c": 6.437}, "sites": [["Cs", "2a", 0.25, 0.25, 0.0426], ["Cs", "4e", 0.25, 0.0127, 0.6562], ["Cu", "2b", 0.25, 0.75, 0.811], ["Sn", "4e", 0.25, 0.6423, 0.1534], ["Sn", "4f", 0.5522, 0.25, 0.5314]], "relaxed_in": "r²SCAN", "before_relaxation": {"source": "a calculated one from the Alexandria database", "space_group": "Pmmn", "origin_choice": 2, "cell": {"a": 7.619, "b": 14.173, "c": 6.519}, "sites": [["Cs", "2a", 0.25, 0.25, 0.0434], ["Cs", "4e", 0.25, 0.0099, 0.6603], ["Cu", "2b", 0.25, 0.75, 0.8128], ["Sn", "4e", 0.25, 0.6421, 0.1564], ["Sn", "4f", 0.5483, 0.25, 0.5306]]}}, "values": {"formation_energy_eV_per_atom": -0.317, "energy_above_hull_meV_per_atom": 8, "cohesive_energy_eV_per_atom": 2.69, "band_gap_eV": 0.86, "gap_is_direct": false, "least_direct_gap_eV": 1.04, "density_g_per_cm3": 4.53, "volume_Å3_per_atom": 42.98, "magnetic_order": "none", "formation_energy_with_spin_orbit_eV_per_atom": -0.318, "band_gap_with_spin_orbit_eV": 0.87, "least_direct_gap_with_spin_orbit_eV": 0.98, "dimensions_of_bonding": 3, "is_polar": false, "nearest_neighbours_Å": {"Cu–Sn": 2.67, "Cs–Cu": 3.81, "Cs–Sn": 3.87}, "neighbours": {"Cs1": "8 Sn (2 at 3.90, 2 at 4.02 and 4 at 4.29 Å), 2 Cu at 3.93 Å and 2 Cs at 4.15 Å", "Cs2": "1 Cu at 3.81 Å, 8 Sn at 3.87 to 4.40 Å and 3 Cs (1 at 4.15 and 2 at 4.33 Å)", "Cu": "4 Sn at 2.67 Å and 4 Cs (2 at 3.81 and 2 at 3.93 Å)", "Sn1": "1 Cu at 2.67 Å, 3 Sn (2 at 2.94 and 1 at 3.01 Å) and 6 Cs at 3.87 to 4.40 Å", "Sn2": "1 Cu at 2.67 Å, 3 Sn (2 at 2.94 and 1 at 3.02 Å) and 6 Cs at 3.90 to 4.15 Å"}, "lowest_mixture_of_other_formulas": [{"formula": "CsSn", "space_group": "P-43n", "share_of_atoms": 0.697, "formation_energy_eV_per_atom": -0.419, "structure_is_from": "the Materials Project"}, {"formula": "Cs4Sn23", "space_group": "Pm-3n", "share_of_atoms": 0.178, "formation_energy_eV_per_atom": -0.189, "structure_is_from": "the Materials Project"}, {"formula": "Cu", "share_of_atoms": 0.125}], "energy_above_that_mixture_meV_per_atom": 8}, "notes_on_the_results": {"notes": ["The relaxed crystal is itself among the listed phases, one from Alexandria.", "No moments survive from a start with parallel spins.", "The band gap is indirect, from the zone-boundary point k = (0.5, 0, 0.5) to the zone-boundary point k = (0.5, 0.5, 0). The least direct gap lies at a point near k = (0.38, 0.45, 0). Here k is in the reciprocal axes of the conventional cell."]}, "run_times": {"relaxation_and_ground_state": ["The learned potential PET-MAD, first guess at the structure, which DFT may not use (16 atoms): 13 s on 4 vCPUs (AMD EPYC).", "r²SCAN single point, 2 runs (16 atoms): 21 s (16 k-points) and 40 s (18 k-points, spin-polarised) on 4 vCPUs (Intel Xeon).", "r²SCAN relaxation, 2 runs (16 atoms): 16 s (60 k-points, 4 steps) and 17 s (18 k-points, 6 steps) on 16 vCPUs.", "r²SCAN single point with band energies, 2 runs (16 atoms, 40 k-points): 17 s (bands at 26 k-points) and 43 s (bands at 74 k-points) on 16 vCPUs (Intel Xeon).", "r²SCAN single point with band energies (16 atoms, 40 k-points, bands at 10 k-points): 46 s on 4 vCPUs (Intel Xeon).", "r²SCAN+SOC single point with band energies (16 atoms, 16 k-points, bands at 11 k-points): 24 s on 16 vCPUs (Intel Xeon).", "Together these used 39 vCPU-minutes."]}}